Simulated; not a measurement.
{"material": "amorphous Al₇₀La₃₀ oxide", "family": "amorphous high-κ oxides", "design": {"base": "Al", "second": "La", "second_percent": 30, "third": null, "third_percent": 0, "fourth": null, "fourth_percent": 0, "nitrogen": 0}, "nominal_atomic_percent": {"Al": 28.0, "La": 12.0, "O": 60.0}, "method": "The learned potential PET-MAD-S 1.6 cooled 6 melts of about 100 atoms (starting temperature 3400 to 3900 K) at 75 to 85 K/ps, with its pressure corrected to DFT's, to 45% of their starting temperature, and then to 300 K in a few ps. r²SCAN+rVV10 then relaxed each glass's atoms and volume at 0 K. Springs kept the hot anions from pairing. So fast a quench leaves more disorder than a real glass has, and the composition may really crystallise or unmix. VASP then calculated the cells in r²SCAN+rVV10 at one k-point, without spin. A cell counts as relaxed if no force is over 0.15 eV/Å. A learned potential proposes how the ions follow a strain or a field, and directions in which it slides are pinned. That can leave one cell's modulus a fifth too high. The moduli are Voigt's averages, an upper bound. Neighbours are counted within 1.32 times the cation's usual distance to its three nearest anions, and their means are over the cations. The mean bond length averages each kind of bond's median. The formation energy is from the elements' crystals and molecules, whose runs had their own cutoff and k-meshes, with no correction. ε∞ and the Born charges are plain r²SCAN's. The spectrum is VASP's r²SCAN+U, with a U of 3 eV on La's 4f shell, in Dudarev's form. It is of independent electrons on a 2×2×2 mesh, with the empty bands raised by HSE06's shift from r²SCAN+U's levels. Tauc's line is fitted where α is 30,000 to 200,000 per cm, and no gap is given where it ends well below the cells' lowest transitions. The index is at 633 nm, from ε∞ in a finite field, with that spectrum's dispersion.", "check_against_measurements": {"summary": "Against measurements on dense films and bulk glasses of oxides and oxynitrides, this method's mean error, and its root-mean-square error in a change, were: density 1% low and 5% (45 cases); Young's modulus 18% low and 21% (29 cases); index 1% high and 3% (34 cases); dielectric constant κ 3% low and 37% (76 cases); Tauc gap 13% low and 23% (31 cases, and 1 with no value). Over amorphous materials of all sorts, they were 1% high and 2% for 50 bond lengths, and 1% high and 13% for 53 coordination numbers. No formation energy or thermal conductivity was compared. Those cases had no U on La, so the Tauc gap and the index with it haven't been compared with measurements.", "properties": {"density": {"bar": "met", "least_change_taken_as_resolved": "12%"}, "Young's modulus": {"bar": "missed, with an error in a change of 21% (23% among films), against a bar of 11% and 64% for predicting no change", "least_change_taken_as_resolved": "26%"}, "refractive index": {"bar": "missed, with an error in a change of 4.1% among films, against a bar of 3.5% and 19% for predicting no change", "least_change_taken_as_resolved": "7%"}, "dielectric constant κ": {"bar": "missed, with an error in a change of 37% (45% among films), against a bar of 15% and 90% for predicting no change", "least_change_taken_as_resolved": "57%"}, "Tauc gap": {"bar": "missed, with an error in a change of 23%, against a bar of 9% and 39% for predicting no change", "least_change_taken_as_resolved": "26%"}, "mean bond length": {"bar": "missed, with an error in a change of 2.7% among films, against a bar of 2% and 22% for predicting no change", "least_change_taken_as_resolved": "4%"}, "mean coordination number": {"bar": "missed, with an error in a change of 13% (15% among films), against a bar of 10% and 69% for predicting no change", "least_change_taken_as_resolved": "17%"}}}, "known_limit": "In the comparison with measurements, five of nine films with much La or Zr had a calculated κ of 1.6 to 1.8 times the measured one, though two of LaLuO₃ had a third too little. So a rise in κ that comes from adding either may not be real.", "density_g_per_cm3": {"mean": 4.305, "standard_error": 0.046, "cells": 6}, "youngs_modulus_gpa": {"mean": 105.812, "standard_error": 3.564, "cells": 5}, "refractive_index": {"mean": 1.808, "standard_error": 0.011, "cells": 4}, "static_dielectric_constant": {"mean": 14.174, "standard_error": 1.058, "cells": 4}, "tauc_gap_ev": {"mean": 5.625, "standard_error": 0.059, "cells": 4}, "mean_coordination": {"mean": 5.133, "standard_error": 0.039, "cells": 6}, "mean_bond_length_angstrom": {"mean": 2.084, "standard_error": 0.003, "cells": 6}, "formation_energy_ev_per_atom": {"mean": -3.399, "standard_error": 0.005, "cells": 6}, "reuss_lower_bound_on_youngs_modulus_gpa": 96.639, "neighbours": {"Al": {"O": {"number": 4.256, "median_distance_angstrom": 1.778}}, "La": {"O": {"number": 7.181, "median_distance_angstrom": 2.508}}, "O": {"Al": {"number": 1.986, "median_distance_angstrom": 1.778}, "La": {"number": 1.436, "median_distance_angstrom": 2.508}}}, "spectrum": {"note": "Near and below the gap it includes the defect states that so fast a quench leaves.", "photon_energy_ev": [4.6, 5.1, 5.6, 6.1, 6.6, 7.1, 7.6, 8.1, 8.6], "epsilon_2": [0.0, 0.001, 0.04, 0.15, 0.431, 0.888, 1.625, 2.543, 3.244]}, "notes_on_the_results": {"remarks": ["Cell 4 gave no elastic constants. They came out unstable, which this method's noise can cause.", "HSE06's highest filled and lowest empty levels at Γ, which may be a defect's, lie 5.58, 5.44, 5.21, 5.14 eV apart in the cells. It puts the six levels on each side of the gap 1.13 eV further apart, on average, than r²SCAN+U does.", "Tauc's line is fitted to the cells' mean r²SCAN+U spectrum of independent electrons, raised by that much, where α is 30,000 to 200,000 cm⁻¹. α first reaches 10,000 cm⁻¹ at 5.75 eV and 100,000 cm⁻¹ at 6.85 eV.", "The cells' own indices are 1.816, 1.822, 1.774, 1.820, and those cells' mean density is 4.329 g/cm³."]}, "run_times": ["melt and quench on the learned potential PET-MAD-S 1.6 (with VASP's single points, to correct its pressure), 6 runs (100 atoms): 3,634 to 8,168 s each on 4 vCPUs (AMD EPYC, Intel Xeon).", "r²SCAN+rVV10 relaxation in VASP, 6 runs (100 atoms): 486 to 1,492 s each on 16 vCPUs (AMD EPYC).", "r²SCAN response to a field in VASP, 4 runs (100 atoms): 1,799 to 2,536 s each on 16 vCPUs (AMD EPYC).", "r²SCAN+rVV10 force constants in VASP, 4 runs (100 atoms): 505 to 909 s each on 16 vCPUs (AMD EPYC).", "r²SCAN+rVV10 elastic constants in VASP, 5 runs (100 atoms): 1,264 to 2,963 s each on 16 vCPUs (AMD EPYC, Intel Xeon).", "HSE06 levels in VASP, 4 runs (100 atoms): 144 to 314 s each on 16 vCPUs (AMD EPYC, Intel Xeon).", "r²SCAN+rVV10 elastic constants in VASP, with no result: 1,528 s on 16 vCPUs (AMD EPYC).", "r²SCAN+U levels in VASP, 4 runs (100 atoms): 168 to 258 s each on 4 vCPUs (AMD EPYC, Intel Xeon).", "r²SCAN+U optical spectrum in VASP, 4 runs (100 atoms): 538 to 916 s each on 16 vCPUs (AMD EPYC, Intel Xeon)."]}